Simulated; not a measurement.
{"formula": "PbF2", "space_group": "Fm-3m", "property": "the bulk modulus, at the volume where the RPA's energy is least", "method": {"name": "the RPA on the bulk modulus, starting from the crystal as relaxed in r²SCAN", "program": "VASP 6.6.1; our DFT code", "by_quantity": ["bulk modulus: RPA"], "in_general": "Exact exchange plus correlation in the random-phase approximation (RPA), on r²SCAN's orbitals, at five volumes, without vibrations. The ground state's own method gives the curve's shape. Against measurements listed by Goldzak et al. (2022) and Levämäki et al. (2014), it missed on average by 2% for seven simple insulators, 4% for ten nonmagnetic transition metals and 7% for five soft metals. r²SCAN missed by 3, 8 and 6%. VASP gives the exchange and correlation energies, or our DFT code for a soft metal, and in a check the other repeats them. Our own scripts choose the cells, combine and extrapolate the runs, and fit the curve.", "caveats": ["The error is judged from the energies' scatter and their changes with the settings, and from the error of the volume, on which a modulus depends steeply. It leaves out the RPA's own error."]}, "notes": ["VASP calculated the energy by the RPA, with exact exchange, on r²SCAN's orbitals, at 14.16, 15.65, 17.30, 19.12 and 21.13 Å³ per atom.", "The error is judged from the energies' scatter and their changes with the settings, and from the error of the volume, on which a modulus depends steeply. It leaves out the RPA's own error. The calculations went as far as 125 k-points."], "values": {"bulk_modulus_by_the_RPA_in_GPa": 78}, "structure": {"cell": {"a": 5.921}, "sites": [["Pb", "4a", 0, 0, 0], ["F", "8c", 0.25, 0.25, 0.25]], "relaxed_in": "r²SCAN", "starting_structure": "a measured one from the Crystallography Open Database"}, "notes_on_the_results": {"notes": ["Bulk modulus by the RPA: 78 ± 6 GPa, at zero pressure and without vibrations. That is at 17.24 Å³ per atom, where its energy is least.", "From the same cells r²SCAN gives 77 GPa, at its own 17.30 Å³ per atom. The two methods' own moduli differ by no more than the error, so this doesn't settle which is the larger.", "At those volumes the RPA's energy lies 197, 51, 0, 48 and 148 meV per atom above the lowest of them, and r²SCAN's figures are 201, 46, 0, 38 and 139.", "r²SCAN's curve is scaled and tilted to fit the RPA's energies, which scatter about it by 4.5 meV per atom. The symmetry is kept, so nothing here tests whether the crystal is stable."], "on_the_method": {"uncertainty_of_the_calculation": {"bulk modulus": "5.2 GPa"}}}, "run_times": {"this_calculation": ["Our DFT code, r²SCAN relaxation in a fixed cell, 5 runs (3 atoms, 9×9×9 k-mesh, 1 step): 2 to 3 s each on 4 vCPUs, summing to 12 s."]}}